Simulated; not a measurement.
{"material": "Ag(001) on Nb-ended NbB₂(0001) (aluminium diboride structure)", "family": "metal films on borides", "design": {"metal": "Ag(001)", "substrate": "NbB2(0001):Nb"}, "interface": "Ag(001) on Nb-ended NbB₂(0001) (aluminium diboride structure)", "metal_structure": "fcc", "model": "A clean film on a clean face, at 0 K. It is strained to a common cell with at least six of its atoms to a layer, and never to a smaller one or a multiple of that, even where the two lattices match, so it usually meets the face at many different sites. The work of adhesion is the work to part them, or twice the metal's surface energy if that is less. The contact angle follows from it by the Young–Dupré equation.", "method": "r²SCAN+rVV10 with PAW at 450 eV, in the DFT code. The learned potential PET-MAD searched for the face's reconstruction and the film's placing, and DFT relaxed the lowest that it found, with the ceramic's lower half held and the film's outer layers rigid. There is no dipole correction. Each material's crystal and surface energy, and an insulator's band edges, were calculated once beforehand, and aren't among this design's timed runs.", "check_against_measurements": {"summary": "The work of adhesion was compared with published wetting, mostly read at second hand (Samsonov 1973, Passerone 2006 and 2007, and others). Nearly all is of liquid drops, whose works were divided by 0.78, the median ratio of the liquids' measured tensions to the calculated surface energies. On 18 pairs, changes were 1.21 J/m² off, against 1.36 for predicting none. All 18 were calculated to wet fully, though 13 were measured at over 90°, perhaps on oxidised faces. Each value is then twice the metal's surface energy, whatever the substrate. With one disputed pair, Cu on TiB₂, the method is no better than predicting no change. The height is unchecked. Those pairs are all on TiB₂, ZrB₂ and HfB₂, so the other borides are unchecked, as are films of Sb, Bi and compounds.", "properties": {"work of adhesion": {"bar": "missed, with an error in a change of 1.21 J/m² where at most 0.45 was allowed, and 55% of signs right where 80% were needed", "least_change_taken_as_resolved": "1.3 J/m²"}}}, "known_limit": "The work to part is the strained film's, while the metal's surface energy is the unstrained one. The contact angle, the cap on the work of adhesion and any interface energy therefore mix the two, and may be biased where the strain changes the film's area by over 5%, as it does in this cell. The size of that bias wasn't calculated.", "work_of_adhesion_J_per_m2": 2.59, "work_to_part_J_per_m2": 3.34, "work_to_part_before_sides_relax_J_per_m2": 3.39, "work_to_part_by_PET_MAD_J_per_m2": 2.88, "given_back_as_sides_relax_J_per_m2": {"film": 0.01, "ceramic": 0.03}, "contact_angle_degrees": 0, "metal_surface_energy_J_per_m2": 1.29, "ceramic_surface_energy_mean_of_both_faces_J_per_m2": 3.32, "first_layer_above_highest_ceramic_atom_angstrom": 2.39, "first_layer_to_nearest_ceramic_atom": {"Ag–B": {"least_angstrom": 3.96, "mean_angstrom": 3.99, "film_atoms": 10, "film_atoms_near_the_least": 10, "near_means_within_angstrom": 0.35}, "Ag–Nb": {"least_angstrom": 2.79, "mean_angstrom": 2.83, "film_atoms": 10, "film_atoms_near_the_least": 10, "near_means_within_angstrom": 0.35}}, "in_the_top_angstrom_of_a_cell_of_the_bare_face": "1 Nb", "area_angstrom2": 74.9, "film_principal_strains": [-0.0319, -0.0685], "angle_as_laid_between_film_shortest_in_plane_bond_and_face_shortest_repeat_degrees": 0.0, "k_mesh": [5, 2, 1], "structure_relaxed_by_PET_MAD": {"cell_angstrom": [[-0.0, 5.369, 0.0], [-13.949, -2.684, 0.0], [0.0, 0.0, 28.106]], "elements": ["B", "B", "B", "B", "B", "B", "B", "B", "B", "B", "B", "B", "B", "B", "B", "B", "B", "B", "Nb", "Nb", "Nb", "Nb", "Nb", "Nb", "Nb", "Nb", "Nb", "B", "B", "B", "B", "B", "B", "B", "B", "B", "B", "B", "B", "B", "B", "B", "B", "B", "B", "Nb", "Nb", "Nb", "Nb", "Nb", "Nb", "Nb", "Nb", "Nb", "B", "B", "B", "B", "B", "B", "B", "B", "B", "B", "B", "B", "B", "B", "B", "B", "B", "B", "Nb", "Nb", "Nb", "Nb", "Nb", "Nb", "Nb", "Nb", "Nb", "Ag", "Ag", "Ag", "Ag", "Ag", "Ag", "Ag", "Ag", "Ag", "Ag", "Ag", "Ag", "Ag", "Ag", "Ag", "Ag", "Ag", "Ag", "Ag", "Ag", "Ag", "Ag", "Ag", "Ag", "Ag", "Ag", "Ag", "Ag", "Ag", "Ag", "Ag", "Ag", "Ag", "Ag", "Ag", "Ag", "Ag", "Ag", "Ag", "Ag"], "positions_angstrom": [[-12.399, 1.789, 5.5], [-9.299, 1.789, 5.5], [-10.849, -0.895, 5.5], [-6.2, 1.789, 5.5], [-7.75, -0.895, 5.5], [-3.1, 1.789, 5.5], [-4.65, 4.474, 5.5], [-0.0, 1.789, 5.5], [-1.55, 4.474, 5.5], [-10.849, 0.894, 5.5], [-7.749, 0.894, 5.5], [-9.299, 3.579, 5.5], [-4.65, 0.894, 5.5], [-6.199, 3.579, 5.5], [-1.55, 0.894, 5.5], [-3.1, 3.579, 5.5], [-12.399, -1.79, 5.5], [0.0, 3.579, 5.5], [-12.399, -0.0, 7.157], [-9.299, -0.0, 7.157], [-10.849, 2.684, 7.157], [-6.199, -0.0, 7.157], [-7.749, 2.684, 7.157], [-3.1, -0.0, 7.157], [-4.65, 2.684, 7.157], [-0.0, 5.368, 7.157], [-1.55, 2.684, 7.157], [-12.399, 1.79, 8.788], [-9.299, 1.79, 8.788], [-10.849, -0.895, 8.788], [-6.199, 1.79, 8.788], [-7.749, -0.895, 8.788], [-3.1, 1.79, 8.788], [-4.65, -0.895, 8.788], [0.0, 1.79, 8.788], [-1.55, 4.474, 8.788], [-10.849, 0.895, 8.788], [-7.749, 0.895, 8.788], [-9.299, -1.79, 8.788], [-4.65, 0.895, 8.788], [-6.199, 3.579, 8.788], [-1.55, 0.895, 8.788], [-3.1, 3.579, 8.788], [-12.399, -1.79, 8.788], [0.0, 3.579, 8.788], [-12.401, 0.002, 10.462], [-9.301, 0.002, 10.459], [-10.846, 2.686, 10.462], [-6.199, 0.002, 10.463], [-7.745, 2.686, 10.459], [-3.098, 0.003, 10.471], [-4.646, 2.687, 10.463], [0.002, 0.003, 10.47], [-1.549, 2.687, 10.466], [-12.392, 1.787, 12.15], [-9.292, 1.788, 12.141], [-10.853, -0.893, 12.143], [-6.195, 1.792, 12.144], [-7.755, -0.896, 12.141], [-3.098, 1.796, 12.151], [-4.654, -0.897, 12.152], [-0.002, 1.796, 12.15], [-1.549, 4.473, 12.157], [-10.853, 0.895, 12.141], [-7.755, 0.897, 12.14], [-9.292, 3.581, 12.138], [-4.655, 0.9, 12.153], [-6.194, 3.579, 12.142], [-1.548, 0.902, 12.161], [-3.098, 3.579, 12.15], [-12.392, -1.785, 12.15], [-13.949, 0.895, 12.149], [-12.419, -0.0, 13.712], [-9.334, -0.003, 13.682], [-10.805, 2.682, 13.665], [-6.239, -0.004, 13.663], [-7.714, 2.684, 13.687], [-3.114, 0.002, 13.658], [-4.631, 2.688, 13.717], [0.024, 5.371, 13.658], [-1.551, 2.692, 13.727], [-14.205, 3.999, 16.144], [-16.868, 4.02, 16.143], [-19.54, 3.9, 16.13], [-22.264, 3.83, 16.102], [-25.079, 3.854, 16.095], [-14.036, 6.644, 16.118], [-16.986, 6.663, 16.124], [-19.902, 1.191, 16.102], [-22.736, 1.143, 16.099], [-25.476, 1.191, 16.127], [-12.734, 2.578, 18.354], [-15.525, 2.624, 18.33], [-18.318, 2.592, 18.349], [-21.108, 2.532, 18.36], [-23.896, 2.528, 18.354], [-12.736, 5.272, 18.359], [-15.527, 5.319, 18.37], [-18.319, 5.286, 18.361], [-21.107, 5.221, 18.354], [-23.894, 5.209, 18.357], [-14.132, 3.912, 20.569], [-16.922, 3.912, 20.569], [-19.712, 3.912, 20.569], [-22.502, 3.912, 20.569], [-25.291, 3.912, 20.569], [-14.132, 6.596, 20.569], [-16.922, 6.596, 20.569], [-19.712, 1.227, 20.569], [-22.502, 1.227, 20.569], [-25.291, 1.227, 20.569], [-12.737, 2.569, 22.606], [-15.527, 2.569, 22.606], [-18.317, 2.569, 22.606], [-21.107, 2.569, 22.606], [-23.896, 2.569, 22.606], [-12.737, 5.254, 22.606], [-15.527, 5.254, 22.606], [-18.317, 5.254, 22.606], [-21.107, 5.254, 22.606], [-23.896, 5.254, 22.606]]}, "structure_relaxed_by_DFT": {"cell_angstrom": [[-0.0, 5.369, 0.0], [-13.949, -2.684, 0.0], [0.0, 0.0, 28.106]], "elements": ["B", "B", "B", "B", "B", "B", "B", "B", "B", "B", "B", "B", "B", "B", "B", "B", "B", "B", "Nb", "Nb", "Nb", "Nb", "Nb", "Nb", "Nb", "Nb", "Nb", "B", "B", "B", "B", "B", "B", "B", "B", "B", "B", "B", "B", "B", "B", "B", "B", "B", "B", "Nb", "Nb", "Nb", "Nb", "Nb", "Nb", "Nb", "Nb", "Nb", "B", "B", "B", "B", "B", "B", "B", "B", "B", "B", "B", "B", "B", "B", "B", "B", "B", "B", "Nb", "Nb", "Nb", "Nb", "Nb", "Nb", "Nb", "Nb", "Nb", "Ag", "Ag", "Ag", "Ag", "Ag", "Ag", "Ag", "Ag", "Ag", "Ag", "Ag", "Ag", "Ag", "Ag", "Ag", "Ag", "Ag", "Ag", "Ag", "Ag", "Ag", "Ag", "Ag", "Ag", "Ag", "Ag", "Ag", "Ag", "Ag", "Ag", "Ag", "Ag", "Ag", "Ag", "Ag", "Ag", "Ag", "Ag", "Ag", "Ag"], "positions_angstrom": [[-12.399, 1.789, 5.5], [-9.299, 1.789, 5.5], [-10.849, -0.895, 5.5], [-6.2, 1.789, 5.5], [-7.75, -0.895, 5.5], [-3.1, 1.789, 5.5], [-4.65, 4.474, 5.5], [-0.0, 1.789, 5.5], [-1.55, 4.474, 5.5], [-10.849, 0.894, 5.5], [-7.749, 0.894, 5.5], [-9.299, 3.579, 5.5], [-4.65, 0.894, 5.5], [-6.199, 3.579, 5.5], [-1.55, 0.894, 5.5], [-3.1, 3.579, 5.5], [-12.399, -1.79, 5.5], [0.0, 3.579, 5.5], [-12.399, -0.0, 7.157], [-9.299, -0.0, 7.157], [-10.849, 2.684, 7.157], [-6.199, -0.0, 7.157], [-7.749, 2.684, 7.157], [-3.1, -0.0, 7.157], [-4.65, 2.684, 7.157], [0.0, 5.368, 7.157], [-1.55, 2.684, 7.157], [-12.399, 1.79, 8.788], [-9.299, 1.79, 8.788], [-10.849, -0.895, 8.788], [-6.199, 1.79, 8.788], [-7.749, -0.895, 8.788], [-3.1, 1.79, 8.788], [-4.65, -0.895, 8.788], [0.0, 1.79, 8.788], [-1.55, 4.474, 8.788], [-10.849, 0.895, 8.788], [-7.749, 0.895, 8.788], [-9.299, -1.79, 8.788], [-4.65, 0.895, 8.788], [-6.199, 3.579, 8.788], [-1.55, 0.895, 8.788], [-3.1, 3.579, 8.788], [-12.399, -1.79, 8.788], [0.0, 3.579, 8.788], [-12.401, -0.005, 10.448], [-9.301, -0.005, 10.449], [-10.849, 2.68, 10.45], [-6.202, -0.004, 10.45], [-7.749, 2.68, 10.449], [-3.101, -0.004, 10.45], [-4.65, 2.679, 10.448], [-0.001, -0.004, 10.45], [-1.551, 2.679, 10.448], [-12.397, 1.781, 12.119], [-9.295, 1.781, 12.116], [-10.859, -0.901, 12.112], [-6.195, 1.784, 12.112], [-7.758, -0.904, 12.116], [-3.1, 1.785, 12.11], [-4.655, -0.904, 12.119], [-0.006, 1.785, 12.11], [-1.552, 4.465, 12.121], [-10.858, 0.884, 12.114], [-7.758, 0.886, 12.117], [-9.293, 3.57, 12.116], [-4.655, 0.888, 12.121], [-6.194, 3.568, 12.114], [-1.551, 0.888, 12.122], [-3.098, 3.567, 12.11], [-12.396, -1.797, 12.12], [-13.953, 0.883, 12.11], [-12.432, -0.011, 13.657], [-9.343, -0.014, 13.64], [-10.813, 2.675, 13.624], [-6.238, -0.01, 13.622], [-7.709, 2.672, 13.644], [-3.114, -0.011, 13.612], [-4.624, 2.676, 13.658], [0.014, 5.359, 13.613], [-1.554, 2.674, 13.664], [-14.186, 3.978, 16.07], [-16.904, 3.983, 16.068], [-19.629, 3.971, 16.069], [-22.378, 3.912, 16.059], [-25.176, 3.924, 16.045], [-14.068, 6.627, 16.05], [-16.916, 6.631, 16.052], [-19.787, 1.262, 16.052], [-22.619, 1.226, 16.055], [-25.396, 1.261, 16.07], [-12.727, 2.579, 18.243], [-15.521, 2.582, 18.242], [-18.318, 2.584, 18.234], [-21.111, 2.588, 18.26], [-23.901, 2.581, 18.266], [-12.741, 5.27, 18.281], [-15.527, 5.274, 18.284], [-18.311, 5.276, 18.283], [-21.099, 5.276, 18.266], [-23.886, 5.262, 18.259], [-14.13, 3.912, 20.458], [-16.92, 3.912, 20.458], [-19.71, 3.912, 20.458], [-22.5, 3.912, 20.458], [-25.289, 3.912, 20.458], [-14.13, 6.596, 20.458], [-16.92, 6.596, 20.458], [-19.71, 1.228, 20.458], [-22.5, 1.228, 20.458], [-25.289, 1.228, 20.458], [-12.735, 2.57, 22.496], [-15.525, 2.57, 22.496], [-18.315, 2.57, 22.496], [-21.105, 2.57, 22.496], [-23.894, 2.57, 22.496], [-12.735, 5.254, 22.496], [-15.525, 5.254, 22.496], [-18.315, 5.254, 22.496], [-21.105, 5.254, 22.496], [-23.894, 5.254, 22.496]]}, "work_of_adhesion_is_capped": "The calculated work to part is larger than the metal's own work of cohesion, so the work of adhesion is the latter. The work to part is the interface's, and a margin of under about 0.1 J/m² doesn't settle which would break first.", "run_times": ["search of a film's placings with PET-MAD (121 atoms): 69 s on 16 vCPUs (AMD EPYC).", "r²SCAN+rVV10 relaxation of a slab, 5 runs (40 to 121 atoms): 35 to 215 s each on 16 vCPUs (AMD EPYC)."]}